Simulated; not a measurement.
{"formula": "In7Cr9S24", "space_group": "Cm", "property": "band gap and magnetic moments under pressure", "method": {"name": "r²SCAN, from cells of slightly less and more volume with the shape and atoms relaxed, at 0 K", "program": "dft", "known_error": "In our tests of r²SCAN on nine mostly stiff crystals without moments, the gap's dE/d ln V was on average 1.0 eV from the measured one and its dE/dP 7 meV per GPa, though a soft crystal's error per GPa can be many times that, and those tests say nothing of a magnet's slopes."}, "notes": ["The remaining notes are on the crystal's structure and ground state.", "r²SCAN can choose the wrong magnetic order, or give one to a crystal that really has none."], "caution": "Some of these results are doubtful; see the notes after them.", "structure": {"cell": {"a": 12.611, "b": 22.011, "c": 7.273, "beta": 124.75}, "sites": [["In", "2a", 0, 0, 0], ["In", "2a", 0.2465, 0, 0.7464], ["In", "2a", 0.612, 0, 0.8876], ["In", "4b", 0.245, 0.3329, 0.7427], ["In", "4b", 0.3607, 0.2421, 0.3553], ["Cr", "2a", 0.6253, 0, 0.367], ["Cr", "4b", 0.1271, 0.165, 0.3663], ["Cr", "4b", 0.1273, 0.1659, 0.8798], ["Cr", "4b", 0.3671, 0.0863, 0.3571], ["Cr", "4b", 0.37, 0.4176, 0.3733], ["S", "2a", 0.3671, 0, 0.575], ["S", "2a", 0.3882, 0, 0.1588], ["S", "2a", 0.859, 0, 0.5851], ["S", "2a", 0.8689, 0, 0.1507], ["S", "4b", 0.1029, 0.4236, 0.5941], ["S", "4b", 0.1059, 0.0913, 0.6051], ["S", "4b", 0.1147, 0.2376, 0.1123], ["S", "4b", 0.118, 0.2379, 0.6135], ["S", "4b", 0.1359, 0.0917, 0.1292], ["S", "4b", 0.1405, 0.42, 0.1624], ["S", "4b", 0.3555, 0.1577, 0.5896], ["S", "4b", 0.3559, 0.1591, 0.1071], ["S", "4b", 0.3868, 0.3391, 0.1577], ["S", "4b", 0.3892, 0.3373, 0.6151]], "relaxed_in": "r²SCAN", "starting_structure": "a calculated one from the Materials Project"}, "values": {"gap_slope_with_pressure_meV_per_GPa": -8.3, "gap_slope_with_log_volume_eV": 0.57, "least_direct_gap_slope_with_log_volume_eV": 0.45, "log_moment_slope_with_log_volume": 0.34, "hydrostatic_bulk_modulus_GPa": 68.4}, "ground_state": {"method": "r²SCAN", "program": "dft", "energy_above_hull_meV_per_atom": 6, "band_gap_eV": 0.79, "magnetic_order": "antiferromagnetic"}, "notes_on_the_results": {"notes": ["With 2% less and more volume (steps of 0.02 in ln V), and the shape and atoms relaxed, in the same magnetic order, the pressure changes by +1.43 and −1.31 GPa, which is a bulk modulus of 68.4 GPa. Each 1% of volume changes a by 0.34%, b by 0.34% and c by 0.31%, and the angles too.", "The r²SCAN gap changes by −15 meV when squeezed and by +8 meV when stretched, so dE/d ln V is 0.57 eV and dE/dP is −8.3 meV per GPa. The two sides differ, so that slope is rough.", "The least direct gap changes by −12 meV when squeezed and by +6 meV when stretched, so its dE/d ln V is 0.45 eV and its dE/dP is −6.6 meV per GPa. The two sides differ, so that slope is rough.", "The integral of the spin density's size, which is 0.77 μB per atom, changes by −0.67% when squeezed and by +0.69% when stretched, so d ln m/d ln V is 0.34.", "A slope of under 1 eV in the volume is within the method's error, so even its sign is unsure.", "The remaining notes are on the crystal's structure and ground state.", "Without a U, the gap in r²SCAN of a compound with moments on an open d shell can be several times too narrow."]}, "run_times": {"this_property": ["r²SCAN relaxation in a fixed cell, 7 runs (80 atoms, 24 k-points, spin-polarised): from 3.6 min (3 steps) to 16 min (5 steps) on 16 vCPUs, summing to 46 min.", "r²SCAN single point with band energies, 3 runs (80 atoms, 24 k-points, bands at 29 k-points, spin-polarised): 2.7 to 5.7 min each on 16 vCPUs, summing to 12 min.", "Together these used 15 vCPU-hours."]}}